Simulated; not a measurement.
{"material": "amorphous NbTaO₅ on GaN", "family": "amorphous insulators on GaN and silicon carbide", "design": {"channel": "GaN", "host": "Nb", "guest": "Ta", "share": 0.5, "nitrogen": 0}, "what": "one periodic stack of amorphous NbTaO₅ and GaN(0001), with two interfaces", "formula": "Ga120Nb15Ta15H18N120O84", "method": "Quenched from the melt with the learned potential PET-MAD, and partly relaxed in r²SCAN with the channel's inner planes held. The barriers use this stack's line-up, HSE06 edges for the channel, and dielectric-dependent PBE0 edges for the vibrating glass. The channel is two mirrored halves, whose backs are capped with hydrogen and face each other across a gap.", "check_against_measurements": {"summary": "Barriers for holes were compared with 18 photoemission values from three groups, mostly of simple oxides on GaN. A change of insulator within one group's values was 0.63 eV off, against 1.03 eV for predicting no change, but among the metal oxides alone it was hardly better than predicting no change. Barriers for electrons failed the same check (1.6 eV off, no better than no change), and oxynitrides, the interface's own dipole and the other properties are unchecked.", "properties": {"barrier for holes": {"bar": "missed, with an error in a change of 0.63 eV, where 0.5 was allowed and predicting no change gives 1.03", "least_change_taken_as_resolved": "0.65 eV"}}, "failed": {"barrier for electrons": "an error in a change of 1.63 eV, against a bar of 0.50 and 1.60 for predicting no change"}}, "known_limit": "Against 12 measured cases on GaN and SiC, ten of this method's conduction edges were within about 0.8 eV, as often high as low. MgO's was about 3 eV too low, and that of an oxide of Al and Ti 1.5 eV too high. So a change in the barrier for electrons between insulators was no better than predicting none.", "caveats": ["By our own rule, a cell is partly crystallised if its cations' strongest Bragg peak is over half a perfect crystal's. Glassy ones have 0.15 to 0.4 of it, and some lie between.", "The hybrid's gaps of these glasses can miss those of real films by about 2 eV either way. Silica's is 9.9 eV against a measured 8.9 (Afanas'ev and Stesmans, 2000), and MgO's barriers on GaN are 2.3 eV for holes and 0.1 for electrons, against a measured 1.2 and 2.8 (Supardan and colleagues, 2019)."], "against_photoemission": "This very pair wasn't compared. In the check's Ta₂O₅ on GaN, the insulator's conduction edge over the channel's valence edge is 0.78 eV above one group's measured value, and the barrier for holes is 0.44 eV above one group's measured value. This design may miss by another amount.", "quench_ps": 13.8, "partly_crystallised": false, "strongest_bragg_peak_of_the_cations": 0.299, "barriers_ev": {"electrons": 0.874, "holes": 1.061}, "r2scan_gap_at_one_k_point_ev": 2.429, "largest_force_left_ev_angstrom": 0.078, "structure_from_learned_potential": {"lattice_angstrom": [[9.567, 5.524, 0.0], [-9.567, 5.524, 0.0], [0.0, 0.0, 47.935]], "sites_fractional": [["Ga", 0.9979, 0.4976, 0.5847], ["Ga", 0.1619, 0.829, 0.5844], ["Ga", 0.9986, 0.9956, 0.5864], ["Ga", 0.1596, 0.3308, 0.584], ["Ga", 0.3277, 0.661, 0.586], ["Ga", 0.3301, 0.1695, 0.5868], ["Ga", 0.4969, 0.4978, 0.5858], ["Ga", 0.6648, 0.8316, 0.5857], ["Ga", 0.492, 0.9962, 0.5841], ["Ga", 0.664, 0.336, 0.5851], ["Ga", 0.8333, 0.6677, 0.5834], ["Ga", 0.8249, 0.1636, 0.5851], ["N", 0.1636, 0.663, 0.5716], ["N", 0.3276, 0.0009, 0.5726], ["N", 0.1621, 0.1646, 0.5726], ["N", 0.3302, 0.4973, 0.5721], ["N", 0.4959, 0.8288, 0.5722], ["N", 0.497, 0.3325, 0.572], ["N", 0.6633, 0.6654, 0.5726], ["N", 0.8324, 0.9987, 0.5729], ["N", 0.6585, 0.1658, 0.5719], ["N", 0.8326, 0.499, 0.5712], ["N", 0.9994, 0.8332, 0.5707], ["N", 0.9906, 0.329, 0.5714], ["Ga", 0.1664, 0.6661, 0.531], ["Ga", 0.3325, 0.0007, 0.5314], ["Ga", 0.1661, 0.1659, 0.5316], ["Ga", 0.3333, 0.5001, 0.5313], ["Ga", 0.4994, 0.8322, 0.5314], ["Ga", 0.4995, 0.3331, 0.5314], ["Ga", 0.6659, 0.6664, 0.5314], ["Ga", 0.8338, 0.9998, 0.5317], ["Ga", 0.6657, 0.167, 0.5312], ["Ga", 0.8335, 0.4997, 0.5309], ["Ga", 0.0003, 0.8338, 0.5307], ["Ga", 0.9985, 0.3328, 0.5309], ["N", 0.0, 0.5, 0.5178], ["N", 0.1667, 0.8333, 0.5178], ["N", 0.0, 0.0, 0.5178], ["N", 0.1667, 0.3333, 0.5178], ["N", 0.3333, 0.6667, 0.5178], ["N", 0.3333, 0.1667, 0.5178], ["N", 0.5, 0.5, 0.5178], ["N", 0.6667, 0.8333, 0.5178], ["N", 0.5, 0.0, 0.5178], ["N", 0.6667, 0.3333, 0.5178], ["N", 0.8333, 0.6667, 0.5178], ["N", 0.8333, 0.1667, 0.5178], ["Ga", 0.0, 0.5, 0.477], ["Ga", 0.1667, 0.8333, 0.477], ["Ga", 0.0, 0.0, 0.477], ["Ga", 0.1667, 0.3333, 0.477], ["Ga", 0.3333, 0.6667, 0.477], ["Ga", 0.3333, 0.1667, 0.477], ["Ga", 0.5, 0.5, 0.477], ["Ga", 0.6667, 0.8333, 0.477], ["Ga", 0.5, 0.0, 0.477], ["Ga", 0.6667, 0.3333, 0.477], ["Ga", 0.8333, 0.6667, 0.477], ["Ga", 0.8333, 0.1667, 0.477], ["N", 0.1667, 0.6667, 0.4636], ["N", 0.3333, 1.0, 0.4636], ["N", 0.1667, 0.1667, 0.4636], ["N", 0.3333, 0.5, 0.4636], ["N", 0.5, 0.8333, 0.4636], ["N", 0.5, 0.3333, 0.4636], ["N", 0.6667, 0.6667, 0.4636], ["N", 0.8333, 1.0, 0.4636], ["N", 0.6667, 0.1667, 0.4636], ["N", 0.8333, 0.5, 0.4636], ["N", 0.0, 0.8333, 0.4636], ["N", 1.0, 0.3333, 0.4636], ["Ga", 0.1667, 0.6667, 0.4228], ["Ga", 0.3333, 1.0, 0.4228], ["Ga", 0.1667, 0.1667, 0.4228], ["Ga", 0.3333, 0.5, 0.4228], ["Ga", 0.5, 0.8333, 0.4228], ["Ga", 0.5, 0.3333, 0.4228], ["Ga", 0.6667, 0.6667, 0.4228], ["Ga", 0.8333, 1.0, 0.4228], ["Ga", 0.6667, 0.1667, 0.4228], ["Ga", 0.8333, 0.5, 0.4228], ["Ga", 0.0, 0.8333, 0.4228], ["Ga", 1.0, 0.3333, 0.4228], ["N", 0.0, 0.5, 0.4094], ["N", 0.1667, 0.8333, 0.4094], ["N", 0.0, 0.0, 0.4094], ["N", 0.1667, 0.3333, 0.4094], ["N", 0.3333, 0.6667, 0.4094], ["N", 0.3333, 0.1667, 0.4094], ["N", 0.5, 0.5, 0.4094], ["N", 0.6667, 0.8333, 0.4094], ["N", 0.5, 0.0, 0.4094], ["N", 0.6667, 0.3333, 0.4094], ["N", 0.8333, 0.6667, 0.4094], ["N", 0.8333, 0.1667, 0.4094], ["Ga", 0.0, 0.5, 0.3686], ["Ga", 0.1667, 0.8333, 0.3686], ["Ga", 0.0, 0.0, 0.3686], ["Ga", 0.1667, 0.3333, 0.3686], ["Ga", 0.3333, 0.6667, 0.3686], ["Ga", 0.3333, 0.1667, 0.3686], ["Ga", 0.5, 0.5, 0.3686], ["Ga", 0.6667, 0.8333, 0.3686], ["Ga", 0.5, 0.0, 0.3686], ["Ga", 0.6667, 0.3333, 0.3686], ["Ga", 0.8333, 0.6667, 0.3686], ["Ga", 0.8333, 0.1667, 0.3686], ["N", 0.1667, 0.6667, 0.3552], ["N", 0.3333, 1.0, 0.3552], ["N", 0.1667, 0.1667, 0.3552], ["N", 0.3333, 0.5, 0.3552], ["N", 0.5, 0.8333, 0.3552], ["N", 0.5, 0.3333, 0.3552], ["N", 0.6667, 0.6667, 0.3552], ["N", 0.8333, 1.0, 0.3552], ["N", 0.6667, 0.1667, 0.3552], ["N", 0.8333, 0.5, 0.3552], ["N", 0.0, 0.8333, 0.3552], ["N", 1.0, 0.3333, 0.3552], ["H", 0.3333, 1.0, 0.334], ["H", 0.1667, 0.1667, 0.334], ["H", 0.3333, 0.5, 0.334], ["H", 0.5, 0.8333, 0.334], ["H", 0.6667, 0.6667, 0.334], ["H", 0.6667, 0.1667, 0.334], ["H", 0.8333, 0.5, 0.334], ["H", 0.0, 0.8333, 0.334], ["H", 1.0, 0.3333, 0.334], ["Ga", 0.9904, 0.4909, 0.9959], ["Ga", 0.1727, 0.842, 0.9981], ["Ga", 0.002, 0.0037, 0.0], ["Ga", 0.1716, 0.3475, 0.9994], ["Ga", 0.3316, 0.6667, 0.0039], ["Ga", 0.3372, 0.1691, 0.0024], ["Ga", 0.5066, 0.5067, 0.0027], ["Ga", 0.6711, 0.8372, 0.9997], ["Ga", 0.4933, 0.9929, 0.9997], ["Ga", 0.6651, 0.3355, 0.9994], ["Ga", 0.8404, 0.6725, 0.9996], ["Ga", 0.8363, 0.1664, 0.001], ["N", 0.1607, 0.6647, 0.0101], ["N", 0.3329, 0.0014, 0.0153], ["N", 0.1698, 0.1762, 0.0116], ["N", 0.3396, 0.5054, 0.015], ["N", 0.5016, 0.831, 0.0138], ["N", 0.5032, 0.3376, 0.0148], ["N", 0.6748, 0.6739, 0.0135], ["N", 0.8355, 0.0017, 0.0144], ["N", 0.6634, 0.1643, 0.0116], ["N", 0.8337, 0.5012, 0.0124], ["N", 0.0059, 0.839, 0.0138], ["N", 0.0005, 0.3357, 0.0136], ["Ga", 0.164, 0.6663, 0.0532], ["Ga", 0.3328, 0.9994, 0.0548], ["Ga", 0.1666, 0.1679, 0.0536], ["Ga", 0.3339, 0.4998, 0.0552], ["Ga", 0.5013, 0.8339, 0.0545], ["Ga", 0.5011, 0.3336, 0.0548], ["Ga", 0.6689, 0.6686, 0.0542], ["Ga", 0.8338, 0.0002, 0.0544], ["Ga", 0.6658, 0.1663, 0.0534], ["Ga", 0.8338, 0.5003, 0.0534], ["Ga", 0.0011, 0.8343, 0.0539], ["Ga", 0.0002, 0.3342, 0.0539], ["N", 0.0, 0.5, 0.0675], ["N", 0.1667, 0.8333, 0.0675], ["N", 0.0, 0.0, 0.0675], ["N", 0.1667, 0.3333, 0.0675], ["N", 0.3333, 0.6667, 0.0675], ["N", 0.3333, 0.1667, 0.0675], ["N", 0.5, 0.5, 0.0675], ["N", 0.6667, 0.8333, 0.0675], ["N", 0.5, 0.0, 0.0675], ["N", 0.6667, 0.3333, 0.0675], ["N", 0.8333, 0.6667, 0.0675], ["N", 0.8333, 0.1667, 0.0675], ["Ga", 0.0, 0.5, 0.1084], ["Ga", 0.1667, 0.8333, 0.1084], ["Ga", 0.0, 0.0, 0.1084], ["Ga", 0.1667, 0.3333, 0.1084], ["Ga", 0.3333, 0.6667, 0.1084], ["Ga", 0.3333, 0.1667, 0.1084], ["Ga", 0.5, 0.5, 0.1084], ["Ga", 0.6667, 0.8333, 0.1084], ["Ga", 0.5, 0.0, 0.1084], ["Ga", 0.6667, 0.3333, 0.1084], ["Ga", 0.8333, 0.6667, 0.1084], ["Ga", 0.8333, 0.1667, 0.1084], ["N", 0.1667, 0.6667, 0.1217], ["N", 0.3333, 1.0, 0.1217], ["N", 0.1667, 0.1667, 0.1217], ["N", 0.3333, 0.5, 0.1217], ["N", 0.5, 0.8333, 0.1217], ["N", 0.5, 0.3333, 0.1217], ["N", 0.6667, 0.6667, 0.1217], ["N", 0.8333, 1.0, 0.1217], ["N", 0.6667, 0.1667, 0.1217], ["N", 0.8333, 0.5, 0.1217], ["N", 0.0, 0.8333, 0.1217], ["N", 1.0, 0.3333, 0.1217], ["Ga", 0.1667, 0.6667, 0.1625], ["Ga", 0.3333, 1.0, 0.1625], ["Ga", 0.1667, 0.1667, 0.1625], ["Ga", 0.3333, 0.5, 0.1625], ["Ga", 0.5, 0.8333, 0.1625], ["Ga", 0.5, 0.3333, 0.1625], ["Ga", 0.6667, 0.6667, 0.1625], ["Ga", 0.8333, 1.0, 0.1625], ["Ga", 0.6667, 0.1667, 0.1625], ["Ga", 0.8333, 0.5, 0.1625], ["Ga", 0.0, 0.8333, 0.1625], ["Ga", 1.0, 0.3333, 0.1625], ["N", 0.0, 0.5, 0.1759], ["N", 0.1667, 0.8333, 0.1759], ["N", 0.0, 0.0, 0.1759], ["N", 0.1667, 0.3333, 0.1759], ["N", 0.3333, 0.6667, 0.1759], ["N", 0.3333, 0.1667, 0.1759], ["N", 0.5, 0.5, 0.1759], ["N", 0.6667, 0.8333, 0.1759], ["N", 0.5, 0.0, 0.1759], ["N", 0.6667, 0.3333, 0.1759], ["N", 0.8333, 0.6667, 0.1759], ["N", 0.8333, 0.1667, 0.1759], ["Ga", 0.0, 0.5, 0.2167], ["Ga", 0.1667, 0.8333, 0.2167], ["Ga", 0.0, 0.0, 0.2167], ["Ga", 0.1667, 0.3333, 0.2167], ["Ga", 0.3333, 0.6667, 0.2167], ["Ga", 0.3333, 0.1667, 0.2167], ["Ga", 0.5, 0.5, 0.2167], ["Ga", 0.6667, 0.8333, 0.2167], ["Ga", 0.5, 0.0, 0.2167], ["Ga", 0.6667, 0.3333, 0.2167], ["Ga", 0.8333, 0.6667, 0.2167], ["Ga", 0.8333, 0.1667, 0.2167], ["N", 0.1667, 0.6667, 0.2301], ["N", 0.3333, 1.0, 0.2301], ["N", 0.1667, 0.1667, 0.2301], ["N", 0.3333, 0.5, 0.2301], ["N", 0.5, 0.8333, 0.2301], ["N", 0.5, 0.3333, 0.2301], ["N", 0.6667, 0.6667, 0.2301], ["N", 0.8333, 1.0, 0.2301], ["N", 0.6667, 0.1667, 0.2301], ["N", 0.8333, 0.5, 0.2301], ["N", 0.0, 0.8333, 0.2301], ["N", 1.0, 0.3333, 0.2301], ["H", 0.3333, 1.0, 0.2514], ["H", 0.1667, 0.1667, 0.2514], ["H", 0.3333, 0.5, 0.2514], ["H", 0.5, 0.8333, 0.2514], ["H", 0.6667, 0.6667, 0.2514], ["H", 0.6667, 0.1667, 0.2514], ["H", 0.8333, 0.5, 0.2514], ["H", 0.0, 0.8333, 0.2514], ["H", 1.0, 0.3333, 0.2514], ["O", 0.1047, 0.9513, 0.7401], ["Ta", 0.9149, 0.2613, 0.7674], ["Ta", 0.3938, 0.069, 0.8019], ["O", 0.2004, 0.4542, 0.9667], ["O", 0.3276, 0.9183, 0.9053], ["O", 0.0631, 0.9727, 0.6822], ["Nb", 0.2215, 0.2031, 0.9047], ["O", 0.5467, 0.4457, 0.739], ["O", 0.6599, 0.7389, 0.7796], ["O", 0.91, 0.8487, 0.8139], ["O", 0.7502, 0.2353, 0.8249], ["O", 0.3685, 0.2691, 0.8728], ["O", 0.6707, 0.3537, 0.9601], ["Nb", 0.8458, 0.5183, 0.6421], ["O", 0.831, 0.1296, 0.8652], ["O", 0.1144, 0.7874, 0.8539], ["O", 0.1258, 0.3423, 0.6208], ["O", 0.5722, 0.1087, 0.9427], ["Nb", 0.7891, 0.8953, 0.8006], ["O", 0.5262, 0.5102, 0.9649], ["O", 0.6184, 0.372, 0.8454], ["Ta", 0.8073, 0.2593, 0.6937], ["O", 0.4848, 0.485, 0.6243], ["Nb", 0.8226, 0.9956, 0.9377], ["O", 0.1887, 0.3916, 0.9058], ["O", 0.188, 0.626, 0.6708], ["O", 0.4863, 0.994, 0.8218], ["O", 0.1941, 0.3821, 0.8163], ["O", 0.3732, 0.6583, 0.81], ["Ta", 0.76, 0.2521, 0.9366], ["O", 0.448, 0.4327, 0.8038], ["O", 0.5839, 0.4533, 0.9076], ["Nb", 0.511, 0.3715, 0.9413], ["O", 0.4705, 0.958, 0.6227], ["O", 0.1725, 0.0256, 0.9193], ["O", 0.5622, 0.1235, 0.8707], ["O", 0.1625, 0.8108, 0.623], ["O", 0.7185, 0.3251, 0.9046], ["O", 0.3136, 0.3117, 0.9354], ["Nb", 0.7203, 0.3961, 0.8099], ["O", 0.3937, 0.5584, 0.7587], ["O", 0.8632, 0.6775, 0.6211], ["Nb", 0.4025, 0.3473, 0.6513], ["O", 0.3433, 0.1743, 0.7297], ["O", 0.292, 0.643, 0.6243], ["O", 0.3657, 0.1858, 0.6807], ["O", 0.021, 0.1384, 0.9095], ["O", 0.6373, 0.2467, 0.7118], ["O", 0.553, 0.4296, 0.6784], ["Ta", 0.1131, 0.4595, 0.9331], ["O", 0.0994, 0.3917, 0.7659], ["O", 0.9873, 0.492, 0.6255], ["Ta", 0.659, 0.0765, 0.8445], ["Ta", 0.5061, 0.3066, 0.7108], ["O", 0.2588, 0.877, 0.7189], ["O", 0.2398, 0.7038, 0.7591], ["O", 0.2953, 0.704, 0.868], ["O", 0.1298, 0.6071, 0.8134], ["O", 0.4354, 0.1898, 0.9146], ["O", 0.9486, 0.4377, 0.958], ["O", 0.8702, 0.0824, 0.7825], ["O", 0.277, 0.4046, 0.6666], ["O", 0.4729, 0.8535, 0.6682], ["Nb", 0.2588, 0.5752, 0.7784], ["O", 0.2399, 0.9127, 0.6675], ["O", 0.8688, 0.2343, 0.7296], ["O", 0.942, 0.3318, 0.9127], ["Ta", 0.144, 0.4489, 0.652], ["Nb", 0.6339, 0.9775, 0.6425], ["O", 0.7222, 0.0875, 0.677], ["O", 0.012, 0.7097, 0.7758], ["Nb", 0.0032, 0.2614, 0.8795], ["Ta", 0.3016, 0.7905, 0.6507], ["O", 0.1676, 0.8894, 0.9607], ["O", 0.336, 0.2019, 0.6248], ["Nb", 0.1845, 0.7643, 0.889], ["O", 0.6837, 0.8735, 0.9621], ["O", 0.9397, 0.6873, 0.6677], ["Nb", 0.2248, 0.0131, 0.7051], ["O", 0.0698, 0.4297, 0.8592], ["O", 0.7643, 0.1318, 0.6219], ["O", 0.3047, 0.1618, 0.8194], ["O", 0.6916, 0.9248, 0.8288], ["O", 0.3735, 0.4993, 0.8552], ["O", 0.0219, 0.7403, 0.9086], ["O", 0.3871, 0.1714, 0.9658], ["Ta", 0.3675, 0.0201, 0.9412], ["O", 0.1372, 0.2201, 0.8619], ["O", 0.1809, 0.636, 0.9193], ["Ta", 0.3062, 0.3224, 0.8346], ["Ta", 0.5495, 0.5363, 0.7735], ["O", 0.3958, 0.9043, 0.9676], ["Nb", 0.0476, 0.8608, 0.6503], ["Ta", 0.042, 0.7152, 0.8162], ["O", 0.8522, 0.8629, 0.918], ["Ta", 0.9942, 0.8432, 0.9371], ["O", 0.8377, 0.3607, 0.7806], ["O", 0.9919, 0.3321, 0.6754], ["O", 0.551, 0.2447, 0.7934], ["O", 0.8822, 0.7032, 0.9622], ["O", 0.0129, 0.9657, 0.6239], ["O", 0.7452, 0.0788, 0.9167], ["Nb", 0.5616, 0.2947, 0.8816], ["O", 0.7073, 0.5202, 0.7851], ["O", 0.6869, 0.385, 0.623], ["O", 0.8707, 0.5592, 0.8274], ["O", 0.1983, 0.9005, 0.8016], ["Nb", 0.1797, 0.854, 0.7584], ["O", 0.6635, 0.8473, 0.6251], ["O", 0.8505, 0.1669, 0.9628], ["Ta", 0.2537, 0.5613, 0.8422], ["O", 0.3742, 0.0044, 0.7655], ["O", 0.8098, 0.4129, 0.6757], ["O", 0.9823, 0.9975, 0.9617]]}, "structure_after_r2scan": {"lattice_angstrom": [[9.567, 5.524, 0.0], [-9.567, 5.524, 0.0], [0.0, 0.0, 47.935]], "sites_fractional": [["Ga", 0.9985, 0.4979, 0.5851], ["Ga", 0.163, 0.8294, 0.5844], ["Ga", 0.0002, 0.9963, 0.5865], ["Ga", 0.1611, 0.3317, 0.5841], ["Ga", 0.3291, 0.6619, 0.5858], ["Ga", 0.3321, 0.1702, 0.5868], ["Ga", 0.4977, 0.4983, 0.5858], ["Ga", 0.6657, 0.8317, 0.5854], ["Ga", 0.4937, 0.9969, 0.5843], ["Ga", 0.6657, 0.3373, 0.5851], ["Ga", 0.8353, 0.6686, 0.5842], ["Ga", 0.8254, 0.1633, 0.5851], ["N", 0.1644, 0.6632, 0.5716], ["N", 0.329, 0.0012, 0.5726], ["N", 0.1638, 0.1655, 0.5726], ["N", 0.3314, 0.4983, 0.572], ["N", 0.4972, 0.8297, 0.5721], ["N", 0.4985, 0.3335, 0.5719], ["N", 0.6652, 0.6656, 0.5727], ["N", 0.8337, 0.9989, 0.5728], ["N", 0.6595, 0.1666, 0.5719], ["N", 0.8344, 0.5006, 0.5713], ["N", 0.0007, 0.8337, 0.5708], ["N", 0.9917, 0.3294, 0.5717], ["Ga", 0.1663, 0.666, 0.5311], ["Ga", 0.3327, 0.0008, 0.5315], ["Ga", 0.1663, 0.1661, 0.5317], ["Ga", 0.3335, 0.5002, 0.5313], ["Ga", 0.4995, 0.8324, 0.5313], ["Ga", 0.4997, 0.3332, 0.5314], ["Ga", 0.6663, 0.6664, 0.5315], ["Ga", 0.834, 0.9999, 0.5317], ["Ga", 0.6657, 0.1671, 0.5312], ["Ga", 0.8338, 0.5001, 0.531], ["Ga", 0.0003, 0.8337, 0.5308], ["Ga", 0.9986, 0.333, 0.5311], ["N", 0.0, 0.5, 0.5178], ["N", 0.1667, 0.8333, 0.5178], ["N", 0.0, 0.0, 0.5178], ["N", 0.1667, 0.3333, 0.5178], ["N", 0.3333, 0.6667, 0.5178], ["N", 0.3333, 0.1667, 0.5178], ["N", 0.5, 0.5, 0.5178], ["N", 0.6667, 0.8333, 0.5178], ["N", 0.5, 0.0, 0.5178], ["N", 0.6667, 0.3333, 0.5178], ["N", 0.8333, 0.6667, 0.5178], ["N", 0.8333, 0.1667, 0.5178], ["Ga", 0.0, 0.5, 0.477], ["Ga", 0.1667, 0.8333, 0.477], ["Ga", 0.0, 0.0, 0.477], ["Ga", 0.1667, 0.3333, 0.477], ["Ga", 0.3333, 0.6667, 0.477], ["Ga", 0.3333, 0.1667, 0.477], ["Ga", 0.5, 0.5, 0.477], ["Ga", 0.6667, 0.8333, 0.477], ["Ga", 0.5, 0.0, 0.477], ["Ga", 0.6667, 0.3333, 0.477], ["Ga", 0.8333, 0.6667, 0.477], ["Ga", 0.8333, 0.1667, 0.477], ["N", 0.1667, 0.6667, 0.4636], ["N", 0.3333, 1.0, 0.4636], ["N", 0.1667, 0.1667, 0.4636], ["N", 0.3333, 0.5, 0.4636], ["N", 0.5, 0.8333, 0.4636], ["N", 0.5, 0.3333, 0.4636], ["N", 0.6667, 0.6667, 0.4636], ["N", 0.8333, 1.0, 0.4636], ["N", 0.6667, 0.1667, 0.4636], ["N", 0.8333, 0.5, 0.4636], ["N", 0.0, 0.8333, 0.4636], ["N", 1.0, 0.3333, 0.4636], ["Ga", 0.1667, 0.6667, 0.4228], ["Ga", 0.3333, 1.0, 0.4228], ["Ga", 0.1667, 0.1667, 0.4228], ["Ga", 0.3333, 0.5, 0.4228], ["Ga", 0.5, 0.8333, 0.4228], ["Ga", 0.5, 0.3333, 0.4228], ["Ga", 0.6667, 0.6667, 0.4228], ["Ga", 0.8333, 1.0, 0.4228], ["Ga", 0.6667, 0.1667, 0.4228], ["Ga", 0.8333, 0.5, 0.4228], ["Ga", 0.0, 0.8333, 0.4228], ["Ga", 1.0, 0.3333, 0.4228], ["N", 0.0, 0.5, 0.4094], ["N", 0.1667, 0.8333, 0.4094], ["N", 0.0, 0.0, 0.4094], ["N", 0.1667, 0.3333, 0.4094], ["N", 0.3333, 0.6667, 0.4094], ["N", 0.3333, 0.1667, 0.4094], ["N", 0.5, 0.5, 0.4094], ["N", 0.6667, 0.8333, 0.4094], ["N", 0.5, 0.0, 0.4094], ["N", 0.6667, 0.3333, 0.4094], ["N", 0.8333, 0.6667, 0.4094], ["N", 0.8333, 0.1667, 0.4094], ["Ga", 0.0, 0.5, 0.3686], ["Ga", 0.1667, 0.8333, 0.3686], ["Ga", 0.0, 0.0, 0.3686], ["Ga", 0.1667, 0.3333, 0.3686], ["Ga", 0.3333, 0.6667, 0.3686], ["Ga", 0.3333, 0.1667, 0.3686], ["Ga", 0.5, 0.5, 0.3686], ["Ga", 0.6667, 0.8333, 0.3686], ["Ga", 0.5, 0.0, 0.3686], ["Ga", 0.6667, 0.3333, 0.3686], ["Ga", 0.8333, 0.6667, 0.3686], ["Ga", 0.8333, 0.1667, 0.3686], ["N", 0.1667, 0.6667, 0.3552], ["N", 0.3333, 1.0, 0.3552], ["N", 0.1667, 0.1667, 0.3552], ["N", 0.3333, 0.5, 0.3552], ["N", 0.5, 0.8333, 0.3552], ["N", 0.5, 0.3333, 0.3552], ["N", 0.6667, 0.6667, 0.3552], ["N", 0.8333, 1.0, 0.3552], ["N", 0.6667, 0.1667, 0.3552], ["N", 0.8333, 0.5, 0.3552], ["N", 0.0, 0.8333, 0.3552], ["N", 1.0, 0.3333, 0.3552], ["H", 0.3333, 1.0, 0.334], ["H", 0.1667, 0.1667, 0.334], ["H", 0.3333, 0.5, 0.334], ["H", 0.5, 0.8333, 0.334], ["H", 0.6667, 0.6667, 0.334], ["H", 0.6667, 0.1667, 0.334], ["H", 0.8333, 0.5, 0.334], ["H", 0.0, 0.8333, 0.334], ["H", 1.0, 0.3333, 0.334], ["Ga", 0.9912, 0.4888, 0.996], ["Ga", 0.1734, 0.8396, 0.9981], ["Ga", 0.0024, 0.0011, 0.9998], ["Ga", 0.172, 0.3445, 0.9996], ["Ga", 0.3346, 0.6692, 0.0033], ["Ga", 0.338, 0.1667, 0.0019], ["Ga", 0.5068, 0.5042, 0.002], ["Ga", 0.6719, 0.8356, 0.0001], ["Ga", 0.4942, 0.9909, 0.9996], ["Ga", 0.6662, 0.3334, 0.9992], ["Ga", 0.8411, 0.6702, 0.9995], ["Ga", 0.8377, 0.1647, 0.0009], ["N", 0.1618, 0.6628, 0.0102], ["N", 0.3339, 0.9999, 0.0151], ["N", 0.1706, 0.1736, 0.0116], ["N", 0.3406, 0.5057, 0.0144], ["N", 0.504, 0.831, 0.0141], ["N", 0.5037, 0.3352, 0.0144], ["N", 0.6749, 0.6713, 0.0133], ["N", 0.8369, 0.0002, 0.0143], ["N", 0.6649, 0.1628, 0.0115], ["N", 0.8342, 0.499, 0.0124], ["N", 0.0065, 0.8372, 0.0136], ["N", 0.0015, 0.334, 0.0136], ["Ga", 0.164, 0.666, 0.0532], ["Ga", 0.3329, 0.9994, 0.0547], ["Ga", 0.1667, 0.1675, 0.0534], ["Ga", 0.3343, 0.5001, 0.0549], ["Ga", 0.5014, 0.8338, 0.0547], ["Ga", 0.501, 0.3333, 0.0546], ["Ga", 0.6688, 0.6681, 0.054], ["Ga", 0.834, 1.0, 0.0544], ["Ga", 0.6659, 0.166, 0.0533], ["Ga", 0.8337, 0.5, 0.0533], ["Ga", 0.001, 0.8341, 0.0538], ["Ga", 0.0002, 0.334, 0.0539], ["N", 0.0, 0.5, 0.0675], ["N", 0.1667, 0.8333, 0.0675], ["N", 0.0, 0.0, 0.0675], ["N", 0.1667, 0.3333, 0.0675], ["N", 0.3333, 0.6667, 0.0675], ["N", 0.3333, 0.1667, 0.0675], ["N", 0.5, 0.5, 0.0675], ["N", 0.6667, 0.8333, 0.0675], ["N", 0.5, 0.0, 0.0675], ["N", 0.6667, 0.3333, 0.0675], ["N", 0.8333, 0.6667, 0.0675], ["N", 0.8333, 0.1667, 0.0675], ["Ga", 0.0, 0.5, 0.1084], ["Ga", 0.1667, 0.8333, 0.1084], ["Ga", 0.0, 0.0, 0.1084], ["Ga", 0.1667, 0.3333, 0.1084], ["Ga", 0.3333, 0.6667, 0.1084], ["Ga", 0.3333, 0.1667, 0.1084], ["Ga", 0.5, 0.5, 0.1084], ["Ga", 0.6667, 0.8333, 0.1084], ["Ga", 0.5, 0.0, 0.1084], ["Ga", 0.6667, 0.3333, 0.1084], ["Ga", 0.8333, 0.6667, 0.1084], ["Ga", 0.8333, 0.1667, 0.1084], ["N", 0.1667, 0.6667, 0.1217], ["N", 0.3333, 1.0, 0.1217], ["N", 0.1667, 0.1667, 0.1217], ["N", 0.3333, 0.5, 0.1217], ["N", 0.5, 0.8333, 0.1217], ["N", 0.5, 0.3333, 0.1217], ["N", 0.6667, 0.6667, 0.1217], ["N", 0.8333, 1.0, 0.1217], ["N", 0.6667, 0.1667, 0.1217], ["N", 0.8333, 0.5, 0.1217], ["N", 0.0, 0.8333, 0.1217], ["N", 1.0, 0.3333, 0.1217], ["Ga", 0.1667, 0.6667, 0.1625], ["Ga", 0.3333, 1.0, 0.1625], ["Ga", 0.1667, 0.1667, 0.1625], ["Ga", 0.3333, 0.5, 0.1625], ["Ga", 0.5, 0.8333, 0.1625], ["Ga", 0.5, 0.3333, 0.1625], ["Ga", 0.6667, 0.6667, 0.1625], ["Ga", 0.8333, 1.0, 0.1625], ["Ga", 0.6667, 0.1667, 0.1625], ["Ga", 0.8333, 0.5, 0.1625], ["Ga", 0.0, 0.8333, 0.1625], ["Ga", 1.0, 0.3333, 0.1625], ["N", 0.0, 0.5, 0.1759], ["N", 0.1667, 0.8333, 0.1759], ["N", 0.0, 0.0, 0.1759], ["N", 0.1667, 0.3333, 0.1759], ["N", 0.3333, 0.6667, 0.1759], ["N", 0.3333, 0.1667, 0.1759], ["N", 0.5, 0.5, 0.1759], ["N", 0.6667, 0.8333, 0.1759], ["N", 0.5, 0.0, 0.1759], ["N", 0.6667, 0.3333, 0.1759], ["N", 0.8333, 0.6667, 0.1759], ["N", 0.8333, 0.1667, 0.1759], ["Ga", 0.0, 0.5, 0.2167], ["Ga", 0.1667, 0.8333, 0.2167], ["Ga", 0.0, 0.0, 0.2167], ["Ga", 0.1667, 0.3333, 0.2167], ["Ga", 0.3333, 0.6667, 0.2167], ["Ga", 0.3333, 0.1667, 0.2167], ["Ga", 0.5, 0.5, 0.2167], ["Ga", 0.6667, 0.8333, 0.2167], ["Ga", 0.5, 0.0, 0.2167], ["Ga", 0.6667, 0.3333, 0.2167], ["Ga", 0.8333, 0.6667, 0.2167], ["Ga", 0.8333, 0.1667, 0.2167], ["N", 0.1667, 0.6667, 0.2301], ["N", 0.3333, 1.0, 0.2301], ["N", 0.1667, 0.1667, 0.2301], ["N", 0.3333, 0.5, 0.2301], ["N", 0.5, 0.8333, 0.2301], ["N", 0.5, 0.3333, 0.2301], ["N", 0.6667, 0.6667, 0.2301], ["N", 0.8333, 1.0, 0.2301], ["N", 0.6667, 0.1667, 0.2301], ["N", 0.8333, 0.5, 0.2301], ["N", 0.0, 0.8333, 0.2301], ["N", 1.0, 0.3333, 0.2301], ["H", 0.3333, 1.0, 0.2514], ["H", 0.1667, 0.1667, 0.2514], ["H", 0.3333, 0.5, 0.2514], ["H", 0.5, 0.8333, 0.2514], ["H", 0.6667, 0.6667, 0.2514], ["H", 0.6667, 0.1667, 0.2514], ["H", 0.8333, 0.5, 0.2514], ["H", 0.0, 0.8333, 0.2514], ["H", 1.0, 0.3333, 0.2514], ["O", 0.1034, 0.9385, 0.7404], ["Ta", 0.9138, 0.2383, 0.767], ["Ta", 0.3848, 0.044, 0.8021], ["O", 0.1983, 0.435, 0.9655], ["O", 0.323, 0.9039, 0.9056], ["O", 0.0571, 0.9617, 0.6824], ["Nb", 0.2152, 0.1912, 0.9036], ["O", 0.5409, 0.4279, 0.7377], ["O", 0.6572, 0.7164, 0.7793], ["O", 0.9059, 0.824, 0.8135], ["O", 0.7397, 0.2072, 0.8247], ["O", 0.3642, 0.249, 0.8725], ["O", 0.6698, 0.3428, 0.9598], ["Nb", 0.8478, 0.5158, 0.6431], ["O", 0.8254, 0.1088, 0.8649], ["O", 0.1071, 0.7658, 0.8537], ["O", 0.1346, 0.3452, 0.6211], ["O", 0.5693, 0.095, 0.944], ["Nb", 0.7865, 0.8732, 0.8003], ["O", 0.5274, 0.498, 0.9644], ["O", 0.6104, 0.3484, 0.8444], ["Ta", 0.8145, 0.2514, 0.6932], ["O", 0.4852, 0.4863, 0.6241], ["Nb", 0.8212, 0.9858, 0.9377], ["O", 0.1826, 0.3781, 0.905], ["O", 0.1907, 0.6276, 0.6706], ["O", 0.476, 0.9695, 0.8226], ["O", 0.186, 0.3578, 0.8171], ["O", 0.3663, 0.6351, 0.81], ["Ta", 0.757, 0.2406, 0.937], ["O", 0.4425, 0.4134, 0.8034], ["O", 0.5828, 0.4372, 0.9064], ["Nb", 0.5092, 0.3599, 0.9405], ["O", 0.4723, 0.9579, 0.6228], ["O", 0.1691, 0.0164, 0.9187], ["O", 0.5585, 0.1037, 0.871], ["O", 0.1653, 0.8124, 0.6229], ["O", 0.7152, 0.3082, 0.9043], ["O", 0.3165, 0.3055, 0.9331], ["Nb", 0.7133, 0.3695, 0.8092], ["O", 0.391, 0.5403, 0.758], ["O", 0.8686, 0.6806, 0.6218], ["Nb", 0.4055, 0.348, 0.651], ["O", 0.355, 0.1482, 0.7298], ["O", 0.2967, 0.6459, 0.6242], ["O", 0.35, 0.1856, 0.6815], ["O", 0.014, 0.1259, 0.91], ["O", 0.6391, 0.2344, 0.7091], ["O", 0.56, 0.4153, 0.6764], ["Ta", 0.1099, 0.4468, 0.9329], ["O", 0.0983, 0.3699, 0.7667], ["O", 0.9892, 0.4923, 0.6255], ["Ta", 0.6508, 0.0503, 0.8447], ["Ta", 0.5055, 0.2917, 0.7096], ["O", 0.2468, 0.8554, 0.7183], ["O", 0.2354, 0.6829, 0.7585], ["O", 0.2864, 0.682, 0.8679], ["O", 0.125, 0.5876, 0.8133], ["O", 0.438, 0.1749, 0.9145], ["O", 0.9503, 0.4317, 0.9584], ["O", 0.8671, 0.0577, 0.7817], ["O", 0.2882, 0.4149, 0.6673], ["O", 0.4758, 0.8558, 0.6682], ["Nb", 0.2558, 0.5553, 0.778], ["O", 0.2379, 0.9102, 0.6676], ["O", 0.8725, 0.2237, 0.729], ["O", 0.938, 0.3203, 0.9128], ["Ta", 0.152, 0.4517, 0.6523], ["Nb", 0.6359, 0.9733, 0.6424], ["O", 0.7329, 0.0801, 0.6764], ["O", 0.0066, 0.6877, 0.7751], ["Nb", 0.994, 0.2442, 0.8798], ["Ta", 0.3047, 0.7922, 0.6505], ["O", 0.1669, 0.8828, 0.9605], ["O", 0.3422, 0.2024, 0.6247], ["Nb", 0.1804, 0.749, 0.8888], ["O", 0.683, 0.8658, 0.9623], ["O", 0.9417, 0.6819, 0.6682], ["Nb", 0.2184, 0.9985, 0.7054], ["O", 0.0591, 0.4087, 0.8586], ["O", 0.7635, 0.1283, 0.6217], ["O", 0.2974, 0.1409, 0.819], ["O", 0.6883, 0.9019, 0.8283], ["O", 0.3692, 0.4809, 0.8548], ["O", 0.0206, 0.7307, 0.9086], ["O", 0.3833, 0.1634, 0.965], ["Ta", 0.3651, 0.0079, 0.9411], ["O", 0.1322, 0.2025, 0.8629], ["O", 0.178, 0.6237, 0.9192], ["Ta", 0.3035, 0.3037, 0.8347], ["Ta", 0.5452, 0.5158, 0.773], ["O", 0.3907, 0.8923, 0.9686], ["Nb", 0.0444, 0.8555, 0.6497], ["Ta", 0.0336, 0.6928, 0.8157], ["O", 0.8494, 0.8521, 0.918], ["Ta", 0.9927, 0.834, 0.9369], ["O", 0.8334, 0.3333, 0.7808], ["O", 0.0003, 0.3297, 0.675], ["O", 0.5448, 0.2171, 0.7931], ["O", 0.882, 0.6949, 0.9622], ["O", 0.0161, 0.9675, 0.6239], ["O", 0.7408, 0.0671, 0.9169], ["Nb", 0.5578, 0.2748, 0.8813], ["O", 0.6992, 0.4919, 0.7838], ["O", 0.6906, 0.3871, 0.6227], ["O", 0.8644, 0.5329, 0.8265], ["O", 0.1903, 0.877, 0.8014], ["Nb", 0.1749, 0.8329, 0.7578], ["O", 0.6632, 0.8425, 0.6247], ["O", 0.8521, 0.1602, 0.9626], ["Ta", 0.2448, 0.5389, 0.8422], ["O", 0.3677, 0.9784, 0.7656], ["O", 0.8193, 0.4075, 0.6755], ["O", 0.9815, 0.9896, 0.9615]]}, "definitions": "The barrier for holes is the channel's valence edge less the insulator's, and that for electrons is the insulator's conduction edge less the channel's. By our own rule, the glass's valence edge passes over one filled level for every 20 anions, which in oxides usually puts it 0.2 to 0.7 eV under the highest, and with nitrogen can put it further. Its conduction edge passes over up to as many empty levels that are spread over fewer than ten atoms.", "run_times": ["r²SCAN and HSE06 on the channel's crystal (4 atoms): 11 s on 16 vCPUs (Intel Xeon).", "melt, quench and vibrations of the glass with PET-MAD, 6 runs (98 atoms): 1,525 to 1,622 s each on 4 vCPUs (AMD EPYC).", "r²SCAN relaxation of the glass in the DFT code, 6 runs (98 atoms): 204 to 607 s each on 16 vCPUs (AMD EPYC, Intel Xeon).", "levels of the glass in the DFT code, once with HSE06 and twice with dielectric-dependent PBE0, 6 runs (98 atoms): 235 to 574 s each on 16 vCPUs (AMD EPYC, Intel Xeon).", "melt and quench of the insulator on the channel with PET-MAD, 10 runs (282 atoms): 754 to 1,486 s each on 16 vCPUs (AMD EPYC, Intel Xeon).", "r²SCAN relaxation of the stack in the DFT code, 10 runs (372 atoms): 344 to 910 s each on 16 vCPUs (AMD EPYC, Intel Xeon)."]}